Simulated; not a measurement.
{"formula": "YAl7N8", "space_group": "Cm", "property": "surface energy and band edges", "of": {"face": "(0 0 1)", "terminations": ["YAlN2, with Al2N2 at 1.00 Å beneath it as cut", "Al2N, with N at 0.19 Å beneath it as cut"]}, "method": {"name": "r²SCAN on a slab, with HSE06 for the band edges that are marked so", "program": "dft", "known_error": "In our tests on ten faces, ionisation energies were on average 0.4 eV off in HSE06 and 0.8 in r²SCAN, and up to 1.1 and 1.7 too low (MgO), and seven faces' affinities 0.3 and 0.4 eV off on average, and up to 0.9 and 1.2; the surface energy is untested."}, "notes": ["The band edges are the crystal's own, and leave out the face's states in the gap, which either side may hold.", "The cut breaks 9.2 Al–N (1.90 to 1.97 Å) and 3.1 Y–N (2.14 Å) bonds per nm², for the two new faces together.", "The slab's two sides differ, so its energy and stress are their means, and any pair of numbers is in the order of the terminations.", "The slab is bare and stoichiometric. A learned potential (PET-OMat) chose its cut and starting positions, from which r²SCAN relaxed it, with its middle held. A reconstruction may have been missed.", "The remaining notes are on the crystal's structure and ground state.", "The gap in r²SCAN is typically 20 to 30% too narrow, by our tests."], "caution": "Some of these results are doubtful; see the notes after them.", "values": {"mean_surface_energy_J_per_m2": 1.62, "ionisation_energy_eV": [3.4, 6.19], "electron_affinity_eV": [-0.38, 2.41], "ionisation_energy_hse06_eV": [3.85, 6.74], "electron_affinity_hse06_eV": [-0.68, 2.22], "filled_surface_states_above_valence_top_eV": 0.61, "empty_surface_states_below_conduction_bottom_eV": 1.57, "mean_tensile_surface_stress_averaged_over_directions_N_per_m": 0.5, "outer_atoms_move_out_from_slab_middle_A": [{"Y": 0.31, "N": -0.18, "Al": -0.47}, {"Al": -0.35, "N": -0.21}]}, "structure": {"cell": {"a": 10.182, "b": 6.377, "c": 7.505, "beta": 132.21}, "sites": [["Y", "2a", 0, 0, 0], ["Al", "2a", 0.0957, 0, 0.6747], ["Al", "2a", 0.5066, 0, 0.017], ["Al", "2a", 0.5782, 0, 0.6701], ["Al", "4b", 0.2526, 0.2555, 0.5069], ["Al", "4b", 0.3453, 0.2474, 0.1841], ["N", "2a", 0.219, 0, 0.0078], ["N", "2a", 0.285, 0, 0.6752], ["N", "2a", 0.7011, 0, 0.0124], ["N", "2a", 0.7467, 0, 0.6391], ["N", "4b", 0.0348, 0.2706, 0.1953], ["N", "4b", 0.4445, 0.2547, 0.5126]], "relaxed_in": "r²SCAN", "starting_structure": "an ordered model of a disordered alloy, made by putting other elements into a structure from the Materials Project or the Crystallography Open Database and relaxing it with the learned potential PET-OMat", "slab": {"atoms": 48, "thickness_A": 16.7, "surface_cell": {"a": 6.01, "b": 6.01, "gamma": 115.9}}}, "ground_state": {"method": "r²SCAN", "program": "dft", "energy_above_hull_meV_per_atom": 152, "magnetic_order": "none"}, "notes_on_the_results": {"notes": ["The lowest of the face's empty states lies only 1.19 eV under the lower of the two vacuum levels. If it's on that side, it may reach well outside the face.", "The surface stress isn't converged with thickness: a thinner slab gives 0.9 N/m."]}, "run_times": {"this_property": ["The learned potential PET-OMat, first guess at the structure, which DFT may not use (16 atoms): 7 s on 4 vCPUs (Intel Xeon).", "The learned potential PET-OMat, screening and relaxations of candidate slabs, 4 runs (at most 128 atoms): from 65 s (1 face) to 8.8 min (14 faces) on 16 vCPUs, summing to 16 min.", "r²SCAN single point, 15 runs: from 11 s (64 atoms, 4 k-points, cell with vacuum) to 3.1 min (80 atoms, 81 k-points, cell with vacuum) on 16 vCPUs (AMD EPYC), summing to 13 min.", "r²SCAN single point, 6 runs: from 9 s (16 atoms, 80 k-points) to 28 s (32 atoms, 16 k-points, cell with vacuum) on 4 vCPUs (AMD EPYC), summing to 93 s.", "r²SCAN relaxation in a fixed cell, 7 runs (cell with vacuum): from 11 s (32 atoms, 9 k-points, 6 steps) to 2.1 min (80 atoms, 36 k-points, 6 steps) on 16 vCPUs (AMD EPYC), summing to 4.9 min.", "r²SCAN single point with band energies, 2 runs (cell with vacuum): 22 s (48 atoms, 16 k-points, bands at 13 k-points) and 61 s (96 atoms, 8 k-points, bands at 17 k-points) on 16 vCPUs (AMD EPYC).", "r²SCAN single point with band energies, 2 runs (16 atoms, bands at 1 k-point): 6 s (3×3×3 k-mesh) and 7 s (45 k-points) on 4 vCPUs (AMD EPYC).", "HSE06 single point with band energies (16 atoms, 3×3×3 k-mesh, bands at 1 k-point): 13 s on 16 vCPUs (AMD EPYC).", "HSE06 single point, 3 runs (cell with vacuum): from 58 s (32 atoms, 4 k-points) to 25 min (48 atoms, 16 k-points) on 16 vCPUs (AMD EPYC), summing to 32 min.", "Together these used 18 vCPU-hours.", "These runs were for 4 cuts of its faces together."]}}